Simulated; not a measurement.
{"formula": "HfZnGa6", "space_group": "P4/mmm", "property": "electric field gradients and quadrupole couplings", "method": {"name": "r²SCAN", "program": "dft", "known_error": "In our tests on 74 crystals, 83 quadrupole couplings of various elements lay typically 10% from the measured ones, and within 25% four times in five, though small ones can be far off."}, "notes": ["The gradients are for atoms at rest. Vzz is the tensor's principal value of largest size. A coupling is the size of eQVzz/h, for the isotope's tabulated quadrupole moment Q (Stone, IAEA, INDC(NDS)-0833, 2021). A site's number counts its element's sites in the structure's order.", "Spin–orbit coupling is left out, which can move the gradients at and beside Hf. In our tests it moved some heavy elements' by next to nothing, and Bi's in Bi₂Se₃ by over half."], "caution": "Some of these results are doubtful; see the notes after them.", "values": {"sites": {"Hf": {"Vzz_1e21_V_per_m2": 2.17, "asymmetry": 0.0, "isotope": "177Hf", "quadrupole_coupling_size_MHz": 177, "highest_NQR_line_MHz": 37.9}, "Zn": {"Vzz_1e21_V_per_m2": -2.71, "asymmetry": 0.0, "isotope": "67Zn", "quadrupole_coupling_size_MHz": 8.01, "highest_NQR_line_MHz": 2.4}, "Ga1": {"Vzz_1e21_V_per_m2": -9.88, "asymmetry": 0.44, "Vzz_axis": "at right angles to c (towards a neighbouring Hf)", "isotope": "69Ga", "quadrupole_coupling_size_MHz": 40.8, "highest_NQR_line_MHz": 21.1}, "Ga2": {"Vzz_1e21_V_per_m2": 3.6, "asymmetry": 0.04, "Vzz_axis": "at right angles to c", "isotope": "69Ga", "quadrupole_coupling_size_MHz": 14.9, "highest_NQR_line_MHz": 7.45}}}, "structure": {"cell": {"a": 5.868, "c": 3.89}, "sites": [["Hf", "1a", 0, 0, 0], ["Zn", "1c", 0.5, 0.5, 0], ["Ga", "2f", 0, 0.5, 0], ["Ga", "4k", 0.2594, 0.2594, 0.5]], "relaxed_in": "r²SCAN", "starting_structure": "a calculated one from the Alexandria database"}, "ground_state": {"method": "r²SCAN", "program": "dft", "energy_above_hull_meV_per_atom": 116, "magnetic_order": "none"}, "notes_on_the_results": {"notes": ["By Löwdin's projections, Ga1's p orbital along the axis of Vzz holds 0.81 electrons, and the two across it 0.63 each on average; Ga2's p orbital along the axis of Vzz holds 0.62 electrons, and the two across it 0.77 each on average. These counts move charge from anions to cations, so they compare only between sites with like neighbours, and to about 0.03 electron. In our tests an imbalance of under 0.2 electron followed the gradient poorly.", "At Hf and Zn, a coarser mesh of k-points may change the gradient by up to a quarter, or by 0.04 × 10²¹ V/m² where it is small."]}, "run_times": {"this_property": ["r²SCAN single point with electric field gradients (8 atoms, 2,800 k-points): 20 s on 16 vCPUs (AMD EPYC).", "r²SCAN single point with electric field gradients (8 atoms, 1,408 k-points): 44 s on 4 vCPUs (AMD EPYC).", "r²SCAN single point (8 atoms, 648 k-points): 28 s on 4 vCPUs (AMD EPYC).", "Together these used 10 vCPU-minutes."]}}